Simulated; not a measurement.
{"formula": "PtS2", "space_group": "P-3m1", "property": "the gap in a hybrid whose share of exact exchange follows the crystal's screening", "method": {"name": "a dielectric-dependent hybrid, starting from the crystal as relaxed in r²SCAN+rVV10", "program": "dft", "run_in": "DD-r²SCANH with spin–orbit coupling", "in_general": "DD-r²SCANH is r²SCAN with a share 1/ε∞ of exact exchange at every range. Elements beyond Ni bring spin–orbit coupling, except beside some lanthanides. Zero-point motion, narrowing wide gaps by up to 1 eV, is omitted. Allowing for both, over 39 solids (Riemelmoser et al., 2026, Nat. Commun. 17, 8323) its mean error was 0.1 eV for gaps under 4.5 eV and 0.4 above. HSE06 rivals it only below 2 eV. The DFT code gives the permittivity and the levels, and our own scripts find the band edges among them.", "caveats": ["This hybrid has no fitted number, but its authors chose r²SCAN as its base by agreement with measured band gaps, and this crystal may have been among those compared."]}, "caution": "Some of these results are doubtful; see the notes after them.", "structure": {"cell": {"a": 3.552, "c": 5.127}, "sites": [["Pt", "1a", 0, 0, 0], ["S", "2d", "1/3", "2/3", 0.2391]], "relaxed_in": "r²SCAN+rVV10", "starting_structure": "a measured one from the Crystallography Open Database"}, "values": {"band_gap_by_DD-r²SCANH_in_eV": 1.16, "excess_of_the_least_direct_gap_over_the_band_gap_by_DD-r²SCANH_in_eV": 0.28, "electronic_permittivity_by_r²SCAN": 14.92}, "notes_on_the_results": {"notes": ["The DFT code calculated the crystal as relaxed in r²SCAN+rVV10, with no atom moved, in the dielectric-dependent hybrid DD-r²SCANH, which here is r²SCAN with 6.7% exact exchange at every range.", "That share is the inverse of the electronic permittivity, which by perturbation theory in r²SCAN is 14.9, the mean of the principal values 9.9, 17.4 and 17.4. One share is a rough description of screening that differs so much by direction.", "Band gap in DD-r²SCANH, with spin–orbit coupling: 1.16 eV, indirect, from Γ to a point near k = (0, 0.28, 0.3). The least direct gap is 1.44 eV, at a point near k = (0, 0.26, 0.28). Without the coupling the band gap is 1.10 eV. Here k is in the reciprocal axes of the conventional cell."]}, "run_times": {"this_calculation": ["r²SCAN DFPT permittivity and Born charges with their ground state (3 atoms, 450 k-points, 576-point k-mesh for the field's response in a reduced basis): 3.8 min on 4 vCPUs (Intel Xeon).", "r²SCAN-based global hybrid single point, 2 runs (3 atoms, 288 k-points): 8 to 17 s each on 16 vCPUs (Intel Xeon).", "r²SCAN-based global hybrid single point with band energies (3 atoms, 288 k-points, bands at 3 k-points): 35 s on 16 vCPUs (AMD EPYC).", "r²SCAN+SOC single point with band energies (3 atoms, 240 k-points, with a search for the band edges over many further k-points): 57 s on 4 vCPUs (Intel Xeon).", "r²SCAN-based global hybrid+SOC single point with band energies (3 atoms, 288 k-points, bands at 3 k-points): 62 s on 16 vCPUs (Intel Xeon).", "Together these used 52 vCPU-minutes."]}}